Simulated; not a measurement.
{"formula": "Ba3MgTe2O9", "space_group": "P-3m1", "property": "band gap", "method": {"name": "HSE06, without phonons or spin–orbit coupling, but for the values that name the coupling", "program": "dft", "known_error": "In our tests HSE06 closed several narrow gaps, of up to 0.3 eV, and an optical one of 0.75 eV. A zero can also be false where the real crystal has a lower symmetry."}, "notes": ["The calculation keeps the crystal's symmetry, so it could miss a gap that needs orbitals or charges to order, or atoms to pair."], "caution": "The crystal's structure or ground state is in some doubt; see the notes after the results.", "values": {"band_gap_eV": 0.0, "band_gap_with_spin_orbit_eV": 0.0}, "structure": {"cell": {"a": 5.878, "c": 7.197}, "sites": [["Ba", "1a", 0, 0, 0], ["Ba", "2d", "1/3", "2/3", 0.3327], ["Mg", "1b", 0, 0, 0.5], ["Te", "2d", "1/3", "2/3", 0.8192], ["O", "3e", 0.5, 0, 0], ["O", "6i", 0.1729, 0.8271, 0.6682]], "relaxed_in": "r²SCAN", "starting_structure": "a calculated one from the Alexandria database"}, "ground_state": {"method": "r²SCAN", "program": "dft", "energy_above_hull_meV_per_atom": 96, "band_gap_eV": 0.0, "band_gap_with_spin_orbit_eV": 0.0, "magnetic_order": "none"}, "notes_on_the_results": {"notes": ["The valence and conduction bands overlap, by at least 0.07 eV.", "When HSE06 is made self-consistent with spin–orbit coupling, any gap is still under 0.05 eV.", "The remaining notes are on the crystal's structure and ground state.", "The ground state's bands, in r²SCAN, touch or overlap only slightly, and that functional can close a real gap."]}, "run_times": {"this_property": ["HSE06 single point with band energies (15 atoms, 100 k-points, bands at 6 k-points): 34 s on 16 vCPUs (AMD EPYC).", "HSE06+SOC single point with band energies (15 atoms, 100 k-points, bands at 2 k-points): 2.5 min on 32 vCPUs (AMD EPYC).", "Together these used 89 vCPU-minutes."]}}